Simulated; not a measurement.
{"formula": "Gd2Ge2O7", "space_group": "P1", "property": "piezoelectric response", "method": {"name": "r²SCAN, from the Berry phases and stresses of strained cells, the Born charges and the vibrations at Γ, at 0 K, with those charges from Berry phases, and with the electronic permittivity in HSE06, in its magnetic order", "program": "dft", "known_error": "In our tests of r²SCAN on three crystals like wurtzite, d₃₃ was 2 to 20% from the measured one, and a soft crystal's coefficients, or those whose electrons' and atoms' parts largely cancel, can be much further off; none of those tests was on a magnet."}, "notes": ["The coefficients are the independent ones of one domain, in Voigt's notation, with x along a and y in the plane of a and b. e is for a held strain, and d for a free crystal. Both change sign in the inverted crystal.", "The remaining notes are on the crystal's structure and ground state.", "A crystal with this formula and space group has been made, but this one began from another, predicted structure, and needn't have the same arrangement of atoms.", "The gap in r²SCAN is typically 20 to 30% too narrow, by our tests.", "r²SCAN can choose the wrong magnetic order, or give one to a crystal that really has none."], "caution": "Some of these results are doubtful; see the notes after them.", "structure": {"cell": {"a": 6.749, "b": 6.846, "c": 6.899, "alpha": 64.54, "beta": 86.8, "gamma": 87.49}, "sites": [["Gd", "1a", 0, 0, 0], ["Gd", "1a", 0.0619, 0.5107, 0.4908], ["Gd", "1a", 0.3028, 0.9784, 0.4982], ["Gd", "1a", 0.5803, 0.4293, 0.8476], ["Ge", "1a", 0.1137, 0.4714, 0.9784], ["Ge", "1a", 0.4708, 0.8707, 0.0381], ["Ge", "1a", 0.5661, 0.4263, 0.353], ["Ge", "1a", 0.8062, 0.9903, 0.5044], ["O", "1a", 0.0229, 0.6132, 0.1231], ["O", "1a", 0.2539, 0.6055, 0.7328], ["O", "1a", 0.2586, 0.2361, 0.1087], ["O", "1a", 0.2902, 0.9591, 0.8509], ["O", "1a", 0.3412, 0.3245, 0.4805], ["O", "1a", 0.3596, 0.7835, 0.2957], ["O", "1a", 0.5656, 0.6052, 0.0761], ["O", "1a", 0.62, 0.8194, 0.6553], ["O", "1a", 0.6606, 0.054, 0.9663], ["O", "1a", 0.6686, 0.2043, 0.3033], ["O", "1a", 0.7151, 0.4824, 0.5148], ["O", "1a", 0.9253, 0.3816, 0.8667], ["O", "1a", 0.9734, 0.8768, 0.373], ["O", "1a", 0.978, 0.0956, 0.6153]], "relaxed_in": "r²SCAN", "starting_structure": "a calculated one from the Open Quantum Materials Database"}, "values": {"largest_longitudinal_e_C_per_m2": 0.87, "largest_longitudinal_d_pC_per_N": 13.6, "largest_shear_d_pC_per_N": 29.8, "size_of_hydrostatic_d_pC_per_N": 0.8, "largest_longitudinal_g_mV_m_per_N": 81.2, "largest_thickness_coupling_k2_percent": 2.8, "largest_shear_thickness_coupling_k2_percent": 11.1, "largest_clamped_film_e31f_C_per_m2": 1.39, "largest_harvesting_figure_GPa": null, "e_C_per_m2": {"e11": -0.1, "e12": 0.45, "e13": 0.47, "e14": -0.31, "e15": -0.45, "e16": -0.7, "e21": -0.02, "e22": -0.14, "e23": 0.44, "e24": -0.03, "e25": -0.01, "e26": 0.24, "e31": -0.32, "e32": 0.12, "e33": -0.01, "e34": 0.21, "e35": -0.11, "e36": 0.12}, "d_pC_per_N": {"d11": -3.2, "d12": -1.5, "d13": 5.1, "d14": -12.2, "d15": -19.5, "d16": -22.0, "d21": 0.0, "d22": -3.6, "d23": 4.4, "d24": -2.5, "d25": -1.1, "d26": 5.6, "d31": -1.5, "d32": 2.6, "d33": -1.1, "d34": 4.6, "d35": -0.8, "d36": 3.0}}, "ground_state": {"method": "r²SCAN", "program": "dft", "energy_above_hull_meV_per_atom": 15, "magnetic_order": "ferrimagnetic", "kind_of_order_is_decided_in_this_method": false}, "notes_on_the_results": {"notes": ["Those differ slightly, which adds to the error of any difference between the runs, and can by itself fail a check.", "Perturbation theory here doesn't take r²SCAN with spin, so the electronic permittivity, on which k² and g rest in part, is HSE06's. The field's k-mesh was a little too coarse. So HSE06's response is corrected by half of the change that PBEsol shows from that mesh to a converged one, since HSE06's electronic permittivity changed by about that share in our tests. Uncorrected, the mean electronic permittivity is 3.50. In our tests HSE06's electronic permittivity was 5% below the measured one in MnO, and 7 to 25% below PBEsol+U's in four oxides.", "Elastic constants, with the atoms free and no field: C₁₁ = 226, C₁₂ = 85.3, C₁₃ = 78.3, C₂₂ = 179, C₂₃ = 107, C₃₃ = 203, C₄₄ = 57.8, C₅₅ = 33.8 and C₆₆ = 40.5 GPa, among others.", "The longitudinal e is largest in size along (x, y, z) = (−0.71, 0.69, 0.12), at −0.87 C/m². Of that, +0.17 comes from the electrons with the atoms held, and −1.04 from the atoms' shifts.", "A plate's most nearly longitudinal thickness vibration has a coupling k² of up to 2.8%, with the plate's normal along (x, y, z) = (−0.65, 0.74, 0.17). Along it, the static permittivity with the cell held is 14.3, and the stiffness against stretching is 191 GPa. A shear thickness vibration's k² is up to 11.1%, with the normal along (x, y, z) = (0.94, 0.29, −0.18). Its motion is along (x, y, z) = (0.03, 0.46, 0.89), with an e of 0.70 C/m² in size and a stiffness at zero field of 25.8 GPa. The static permittivity along that normal is 17.3.", "In a film that its substrate holds in the plane, the transverse coefficient e₃₁,f, which is the charge on its faces for a stretch in the plane, is up to 1.39 C/m² in size, with the film's normal along (x, y, z) = (0.94, 0.27, 0.20). With that normal, e₃₁,f is +1.39 C/m² for a stretch along (x, y, z) = (−0.15, −0.20, 0.97), against +1.01 for one across that. Of the +1.39, +0.08 comes from the electrons with the atoms held, and +1.31 from the atoms' shifts, which follow the vibration at 43 cm⁻¹ (72% Gd, 16% O and 12% Ge, by kinetic energy). Its square over the permittivity is too unsure to count as a result, since a small error in the forces would change that by more than a quarter.", "In size, the largest longitudinal d is 13.6 pC/N, along (x, y, z) = (0.85, 0.41, 0.34). The largest voltage coefficient g of a plate with electrodes on its faces, which is d over the free crystal's permittivity, both along its normal, is 81.2 mV m/N, along (x, y, z) = (0.81, 0.45, 0.38). The largest shear coefficient of any cut is 29.8 pC/N in size, with the field along (x, y, z) = (0.99, 0.12, −0.11), and the shear in a plane that contains the field. The hydrostatic coefficient, which is the polarisation that an equal pressure on all sides gives, is 0.8 pC/N in size.", "Those oversensitive figures came out as follows: e₃₁,f²/ε 11.9 GPa.", "For comparison, the crystal was relaxed again and calculated wholly in PBEsol. Its volume there is 1.2% smaller. Its gap on the k-mesh is then 3.29 eV. That gives a largest longitudinal e of 1.41 C/m² and d of 17.3 pC/N. That relaxation, and any run in PBEsol with phonons or Berry phases, count in this record's times, but not in its values.", "The remaining notes are on the crystal's structure and ground state.", "The crystal lies 15 meV per atom above another structure of this formula, one from OQMD in space group P4_12_12.", "The magnetic order is undecided, since the lowest states are too close to rank with confidence. Its opposed Gd moments are equal, as in an antiferromagnet, and it counts as ferrimagnetic only because no symmetry relates their sites."]}, "run_times": {"this_property": ["r²SCAN finite-difference Γ-point phonons with their ground state (22 atoms, 36 k-points, spin-polarised): 26 min on 16 vCPUs (AMD EPYC).", "r²SCAN single point with Berry-phase polarisation, 146 runs (22 atoms, 4×4×4 k-mesh, spin-polarised): 20 to 50 s each on 16 vCPUs, summing to 75 min.", "HSE06 single point (22 atoms, 12 k-points, spin-polarised): 39 s on 16 vCPUs (AMD EPYC).", "HSE06 DFPT permittivity and Born charges with their ground state (22 atoms, 12 k-points, spin-polarised): 32 min on 16 vCPUs (AMD EPYC).", "PBEsol single point (22 atoms, 36 k-points, spin-polarised): 30 s on 4 vCPUs (AMD EPYC).", "PBEsol single point, 2 runs (22 atoms, 150 k-points, spin-polarised): 31 to 54 s each on 16 vCPUs.", "PBEsol single point with band energies, 5 runs (22 atoms, 150 k-points, spin-polarised): from 43 s (bands at 30 k-points) to 77 s (bands at 126 k-points) on 16 vCPUs (AMD EPYC), summing to 5.3 min.", "PBEsol DFPT permittivity and Born charges with their ground state (22 atoms, 12 k-points, spin-polarised): 81 s on 16 vCPUs (AMD EPYC).", "PBEsol DFPT permittivity and Born charges with their ground state (22 atoms, 4×4×4 k-mesh, further k-points of its own for the field's response, spin-polarised): 2.7 min on 16 vCPUs (AMD EPYC).", "PBEsol relaxation (22 atoms, 36 k-points, spin-polarised, 10 steps): 51 s on 16 vCPUs (AMD EPYC).", "PBEsol DFPT Γ-point phonons, permittivity and Born charges with their ground state (22 atoms, 36 k-points, further k-points of its own for the field's response, spin-polarised): 2.9 min on 16 vCPUs (AMD EPYC).", "PBEsol single point with Berry-phase polarisation, 13 runs (22 atoms, 4×4×4 k-mesh, spin-polarised): 20 to 29 s each on 16 vCPUs, summing to 4.9 min.", "Together these used 41 vCPU-hours."]}}